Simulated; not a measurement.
{"formula": "Y2CoSn4", "space_group": "Amm2", "property": "relaxed structure and formation energy", "method": {"name": "r²SCAN", "program": "dft", "known_error": "On magnetic metals in our tests, it missed measured formation enthalpies by 0.08 eV per atom and volumes by 2% on average. Its competing phases and elements may have used any of our builds. Put on one zero, their energies agreed within 0.13 meV per atom in nine of ten, but about one magnetic run in fifty ended in another state."}, "notes": ["A learned potential took the relaxation's first steps, and DFT finished it. No distortion of lower symmetry was looked for, except any that an order of spins or orbitals brings, so the crystal may be unstable against one.", "The values with spin–orbit coupling rest on a further run, with no atom moved and the spins started along c. All the others leave it out.", "The hull is built from a list of measured and predicted phases of these elements, in the same method. Most of those were relaxed by a learned potential and then loosely by DFT, which in a few left the potential's cell as it was.", "In our tests the cohesive energies of 22 transition metals missed by 0.4 eV per atom on average, and a compound carries its elements' errors in proportion.", "The states at the Fermi level are averaged over about 0.1 eV.", "A label such as Y1 counts that element's sites, in the structure's order.", "The formation energy is relative to hcp Y (ferromagnetic in r²SCAN, unlike the real metal; the moments lower that metal by about 40 meV per Y atom), ferromagnetic fcc Co (lower in r²SCAN than its usual form) and grey Sn.", "Our list of phases has no other structure of this formula, so none was compared.", "r²SCAN puts the magnetic metals Cr, Fe and Co too low in energy beside many of their compounds, so one that has been made can seem unstable, most of all where that element is among its competing phases. In our tests, the formation energies of CoSb, Co₂P, Zr₂Co, HfCo₂, FeGe, FeSi and Cr₃Si lay about 0.1 to 0.2 eV per atom above measured ones, but those of Pt's alloys with Cr or Fe (CrPt₃, FePt, FePt₃ and Fe₃Pt) lay about as far below. r²SCAN puts grey tin, the reference for Sn, about 0.1 eV per atom too far below white tin, the metal (against the real difference in Mehl et al., arXiv:2010.07168). So a metal's formation energy can be about 0.1 eV too high for each Sn atom, as our fit to measured intermetallics also finds, with a wide scatter. That changes its energy above the hull only where elemental Sn is a competing phase."], "caution": "Some of these results are doubtful; see the notes after them.", "structure": {"cell": {"a": 4.43, "b": 4.448, "c": 16.845}, "sites": [["Y", "2a", 0, 0, 0], ["Y", "2b", 0.5, 0, 0.2093], ["Co", "2a", 0, 0, 0.7963], ["Sn", "2a", 0, 0, 0.3622], ["Sn", "2a", 0, 0, 0.6519], ["Sn", "2b", 0.5, 0, 0.5368], ["Sn", "2b", 0.5, 0, 0.8614]], "relaxed_in": "r²SCAN", "before_relaxation": {"source": "a guess, made by putting other elements into another crystal's structure, and relaxing or resizing it with learned potentials", "space_group": "Amm2", "cell": {"a": 4.435, "b": 4.454, "c": 16.903}, "sites": [["Y", "2a", 0, 0, 0], ["Y", "2b", 0.5, 0, 0.2091], ["Co", "2a", 0, 0, 0.7961], ["Sn", "2a", 0, 0, 0.3625], ["Sn", "2a", 0, 0, 0.6521], ["Sn", "2b", 0.5, 0, 0.5377], ["Sn", "2b", 0.5, 0, 0.8611]]}}, "values": {"formation_energy_eV_per_atom": -0.497, "energy_above_hull_meV_per_atom": 50, "cohesive_energy_eV_per_atom": 4.21, "band_gap_eV": 0.0, "states_at_fermi_level_per_eV_per_atom": 0.55, "unenhanced_sommerfeld_coefficient_mJ_per_K2_per_mol_of_atoms": 1.29, "density_g_per_cm3": 7.12, "volume_Å3_per_atom": 23.71, "magnetic_order": "antiferromagnetic", "kind_of_order_is_decided_in_this_method": false, "net_moment_μB_per_formula_unit": 0.0, "formation_energy_with_spin_orbit_eV_per_atom": -0.498, "band_gap_with_spin_orbit_eV": 0.0, "states_at_fermi_level_with_spin_orbit_per_eV_per_atom": 0.54, "dimensions_of_bonding": 3, "is_polar": true, "nearest_neighbours_Å": {"Co–Sn": 2.43, "Sn–Sn": 2.94, "Y–Sn": 3.2}, "neighbours": {"Y1": "10 Sn at 3.20 to 3.39 Å", "Y2": "10 Sn at 3.28 to 3.66 Å and 4 Co at 3.46 Å", "Co": "5 Sn (1 at 2.43, 2 at 2.47 and 2 at 2.49 Å) and 5 Y (1 at 3.43 and 4 at 3.46 Å)", "Sn1 and Sn4": "2 Co at 2.47 to 2.49 Å (127° apart), 4 Sn at 3.14 Å and 4 Y at 3.21 to 3.40 Å", "Sn2": "1 Co at 2.43 Å, 2 Sn at 2.94 Å and 6 Y (4 at 3.28 and 2 at 3.39 Å)", "Sn3": "2 Sn at 2.94 Å and 6 Y (4 at 3.20 and 2 at 3.66 Å)"}, "lowest_mixture_of_other_formulas": [{"formula": "YSn2", "space_group": "Cmcm", "share_of_atoms": 0.857, "formation_energy_eV_per_atom": -0.639, "structure_is_from": "the Materials Project"}, {"formula": "Co", "share_of_atoms": 0.143}], "energy_above_that_mixture_meV_per_atom": 50}, "notes_on_the_results": {"notes": ["The relaxed crystal is itself among the listed phases, one built by analogy with a form of Nd₂CoSn₄.", "The magnetic order is undecided, since the lowest states are too close to rank with confidence. Only some starts reach its moments, and DFT often gives such a metal moments that the real one lacks, so this one's may not be real."]}, "run_times": {"relaxation_and_ground_state": ["The learned potential PET-OMat, first guess at the structure, which DFT may not use (7 atoms): 11 s on 4 vCPUs (AMD EPYC).", "r²SCAN single point, 12 runs (7 atoms): from 10 s (240 k-points, light settings) to 31 s (540 k-points) on 4 vCPUs (AMD EPYC), summing to 4.0 min.", "r²SCAN single point, 5 runs (14 atoms, spin-polarised): from 21 s (112 k-points, light settings) to 48 s (270 k-points) on 16 vCPUs (AMD EPYC), summing to 2.7 min.", "r²SCAN relaxation, 2 runs (7 atoms, 280 k-points): 10 s (2 steps) and 13 s (6 steps) on 16 vCPUs (AMD EPYC).", "r²SCAN single point (14 atoms, 144 k-points, spin-polarised, light settings): 2.0 min on 16 vCPUs (AMD EPYC).", "r²SCAN single point with band energies (14 atoms, 270 k-points, bands at 142 k-points, spin-polarised): 74 s on 16 vCPUs (AMD EPYC).", "r²SCAN single point with density of states (14 atoms, 80 k-points, 640-point k-mesh for the density of states, spin-polarised): 48 s on 16 vCPUs (AMD EPYC).", "r²SCAN+SOC single point with density of states (14 atoms, 80 k-points, 640-point k-mesh for the density of states): 2.0 min on 16 vCPUs (AMD EPYC).", "Together these used 2.7 vCPU-hours."]}}